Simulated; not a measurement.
{"formula": "HgV2Se4", "space_group": "C2/m", "property": "relaxed structure and formation energy", "method": {"name": "r²SCAN+rVV10", "program": "dft", "known_error": "On layered crystals in our tests, it missed measured formation enthalpies by 0.08 eV per atom and volumes by 1.9% on average. Its competing phases and elements may have used any of our builds. Put on one zero, their energies agreed within 0.13 meV per atom in nine of ten, but about one magnetic run in fifty ended in another state."}, "notes": ["A learned potential took the relaxation's first steps, and DFT finished it. No distortion of lower symmetry was looked for, except any that an order of spins or orbitals brings, so the crystal may be unstable against one.", "The values with spin–orbit coupling rest on a further run, with no atom moved and the spins started along c. All the others leave it out.", "The hull is built from a list of measured and predicted phases of these elements, in the same method. Most of those were relaxed by a learned potential and then loosely by DFT, which in a few left the potential's cell as it was.", "In our tests the cohesive energies of 22 transition metals missed by 0.4 eV per atom on average, and a compound carries its elements' errors in proportion.", "The states at the Fermi level are averaged over about 0.1 eV.", "A label such as Se1 counts that element's sites, in the structure's order.", "Without a U, r²SCAN+rVV10 can turn an insulating sulfide or selenide with moments into a metal, as r²SCAN did GaV₄S₈ in our tests, though most such metals had no gap in HSE06 either.", "r²SCAN+rVV10 can give a metal moments that are too large, or that the real one lacks, and can choose the wrong order."], "caution": "Some of these results are doubtful; see the notes after them.", "values": {"formation_energy_eV_per_atom": -0.659, "energy_above_hull_meV_per_atom": 135, "cohesive_energy_eV_per_atom": 3.72, "band_gap_eV": 0.0, "states_at_fermi_level_per_eV_per_atom": 0.31, "unenhanced_sommerfeld_coefficient_mJ_per_K2_per_mol_of_atoms": 0.72, "density_g_per_cm3": 5.85, "volume_Å3_per_atom": 25.08, "magnetic_order": "antiferromagnetic", "kind_of_order_is_decided_in_this_method": false, "net_moment_μB_per_formula_unit": 0.0, "formation_energy_with_spin_orbit_eV_per_atom": -0.649, "band_gap_with_spin_orbit_eV": 0.0, "states_at_fermi_level_with_spin_orbit_per_eV_per_atom": 0.31, "dimensions_of_bonding": 2, "is_polar": false, "nearest_neighbours_Å": {"V–Se": 2.46, "Hg–Hg": 3.36}, "neighbours": {"Hg": "2 Hg at 3.36 Å (180° apart)", "V": "6 Se at 2.46 to 2.58 Å and 2 V at 3.25 Å [VSe₆ octahedron, angles 84 to 98°]", "Se1": "3 V (1 at 2.46 and 2 at 2.50 Å)", "Se2": "3 V (2 at 2.48 and 1 at 2.58 Å)"}, "lowest_mixture_of_other_formulas": [{"formula": "V5Se8", "space_group": "C2/m", "share_of_atoms": 0.464, "formation_energy_eV_per_atom": -0.987, "structure_is_from": "the Materials Project"}, {"formula": "HgSe", "space_group": "P3_221", "share_of_atoms": 0.286, "formation_energy_eV_per_atom": -0.254, "structure_is_from": "the Materials Project"}, {"formula": "V3Se4", "space_group": "C2/m", "share_of_atoms": 0.25, "formation_energy_eV_per_atom": -1.055, "structure_is_from": "the Materials Project"}], "energy_above_that_mixture_meV_per_atom": 135}, "structure": {"cell": {"a": 18.458, "b": 3.362, "c": 5.974, "beta": 108.69}, "sites": [["Hg", "2a", 0, 0, 0], ["V", "4i", 0.2477, 0, 0.2304], ["Se", "4i", 0.1591, 0, 0.8232], ["Se", "4i", 0.3346, 0, 0.6647]], "relaxed_in": "r²SCAN+rVV10", "before_relaxation": {"source": "a calculated one from the Alexandria database", "space_group": "C2/m", "cell": {"a": 20.069, "b": 3.344, "c": 5.798, "beta": 104.1}, "sites": [["Hg", "2a", 0, 0, 0], ["V", "4i", 0.2498, 0, 0.2492], ["Se", "4i", 0.1687, 0, 0.8478], ["Se", "4i", 0.3311, 0, 0.6516]]}}, "notes_on_the_results": {"notes": ["Through its 6 Se, V shares edges with 6 V. That count leaves out Hg.", "The strongest bonds, judged by their lengths, form layers and chains, and the shortest contact between those is Hg–Se at 3.42 Å.", "The formation energy is relative to solid Hg, bcc V and trigonal Se.", "Another structure of this formula, one built by analogy with a form of HgCr₂Se₄, in space group I4_1/amd, lies 76 meV per atom below the crystal. That structure has a formation energy of −0.735 eV per atom and 22.6 Å³ per atom, and is listed with 14 atoms in its primitive cell. On its own mesh of k-points, that structure's gap is zero in r²SCAN+rVV10 (a full calculation may find another magnetic order, and a gap that differs by about 1 eV).", "The HgSe in the mixture lies 24 meV per atom below its usual form, which is in space group F-43m (COD 9000047).", "The magnetic order is undecided, since the lowest states are too close to rank with confidence."]}, "run_times": {"relaxation_and_ground_state": ["The learned potential PET-OMat, first guess at the structure, which DFT may not use (7 atoms): 5 s on 4 vCPUs (AMD EPYC).", "r²SCAN+rVV10 single point, 2 runs (7 atoms): 13 s (48 k-points, spin-polarised) and 14 s (288 k-points, light settings) on 4 vCPUs (Intel Xeon).", "r²SCAN+rVV10 single point, 18 runs (spin-polarised, light settings): from 7 s to 26 s (both of those: 14 atoms, 144 k-points) on 16 vCPUs, summing to 4.4 min.", "r²SCAN+rVV10 relaxation, 6 runs (spin-polarised): from 18 s (7 atoms, 225 k-points, 6 steps) to 1.7 min (14 atoms, 120 k-points, 13 steps) on 16 vCPUs, summing to 5.1 min.", "r²SCAN+rVV10 single point with band energies (14 atoms, 240 k-points, bands at 182 k-points, spin-polarised): 66 s on 16 vCPUs (Intel Xeon).", "r²SCAN+rVV10 single point with density of states (14 atoms, 70 k-points, 560-point k-mesh for the density of states, spin-polarised): 50 s on 16 vCPUs (Intel Xeon).", "r²SCAN+rVV10+SOC single point with density of states (14 atoms, 70 k-points, 560-point k-mesh for the density of states): 3.6 min on 16 vCPUs (AMD EPYC).", "Together these used 4.0 vCPU-hours."]}}